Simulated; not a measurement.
{"property": "core-level binding energies and their shifts (XPS)", "surface": "Ir(111), with a quarter layer of O in fcc hollows (2×2)", "species": "pyrrole (pyrrole), adsorbed whole. 1 of its C is bonded to 1 O of the surface; 3 of its C are each bonded to 1 Ir of the surface; its N is bonded to 1 Ir of the surface. Within the slab 2 Ir–O bonds opened.", "structure_from": "r²SCAN+rVV10 in our DFT code relaxed it, after a search with a learned potential. It's the lowest structure found in which the adsorbate stays whole, and its reactions, which may lead lower, weren't searched for. In that functional it lies at -2.23 eV from the clean slab and the free adsorbate.", "series": ["Core levels after adsorption of aromatic rings on Ir(111), with a quarter layer of O in fcc hollows (2×2), changing the ring", "Core levels after adsorption of pyrrole on metals with adsorbed O, changing the metal, with its usual cover of O"], "slab": "The slab was cut from the bulk crystal, with 4 atomic layers. The lowest 2 are held at the bulk's places. Here its cell has 64 Ir, 4 O, 4 C, N and 5 H in all, on 1.02 nm², which makes 0.98 of the added species per nm².", "definition": "A binding energy is the energy that takes one electron out of that atom's core shell, with the other electrons relaxed and the nuclei held, as in the main line of an X-ray photoelectron spectrum (XPS). It counts from the Fermi level. For a shift from a gas, the clean face's work function is added. A shift is this line less the other, so that a positive one is a higher binding energy. Its initial-state part is the change in the depth of the shell's Kohn–Sham level without a hole, and its final-state part is the rest, which is negative where the hole is better screened. Satellites, multiplets and vibrations are left out.", "method": "Plane-wave PAW DFT in VASP 6.6.1, in r²SCAN, RPBE and PBEsol, all on that one structure, with a cutoff of 450 eV, real-space projectors, Gaussian smearing of 0.15 eV, a shifted 3×3 mesh, and the Coulomb kernel cut off across the vacuum. The PAW files are Ir, O, C, N_GW and H. Each energy is the difference of two self-consistent total energies, with and without the hole (ΔSCF). The hole is spherical and has no spin, and the rest of the core is frozen. The runs have no spin. The electron goes to the Fermi level. Our own classical correction, for a charge and its mirror image with the calculated dipole, takes out the repulsion of the hole's periodic images. Charges are Bader's, from critic2, and count the hole's own. They're only a rough guide to a shift, since a hole makes its atom's basin swell, and the border between two atoms of one element moves easily. So a species' gain of Bader electrons overstates what the hole draws from the slab, most of all where its atom is bonded to the surface. A bond here is a distance within about 0.4 Å of the sum of two covalent radii.", "scale": "The calculation gives only differences, so each functional is made to match one measured line of each element, which no shift depends on: N 1s at 405.52 eV in NH3 gas (as given by Jana and Herbert, 2023); C 1s at 290.84 eV in CH4 gas (as given by Wang and Chong, 2025); Ir 4f7/2 at 60.8 eV from the Fermi level in iridium (as given by the X-Ray Data Booklet); O 1s at 539.9 eV in H2O gas (as given by Ozaki et al., 2016).", "known_errors": "Our lab check was on faces of metals, clean and with atoms or small molecules. r²SCAN missed 19 measured shifts of the substrate's own top atoms by 0.07 eV on average, or 20% of their mean size (RPBE by 0.06 eV and PBEsol by 0.06 eV), and by 0.1 at most, and had the right sign in 15 of the 15 of 0.2 eV or more. It missed 34 binding energies by 0.20 eV on average, or 0.05% (RPBE by 0.26 eV and PBEsol by 0.27 eV), and by 0.7 at most. In a change of those from one species or surface to another it missed by 0.29 eV, or 23% of the changes' mean size. That met our own marks. It had no case like this one, with such a species on this sort of substrate, so these values' errors may be larger. On the molecules by which we chose the PAW files, r²SCAN's shifts differed on average from those of all-electron PySCF, whose whole core relaxes, by 0.04 eV for N (1%; 8 molecules; 0.02 eV in the final-state part alone), 0.05 eV for C (1%; 10 molecules; 0.03 eV in the final-state part alone) and 0.03 eV for O (2%; 8 molecules; 0.05 eV in the final-state part alone). No all-electron calculation has tested the frozen core of Ir. In tests on Al, Cu or Ru, a line moved by 0.02 eV on average and 0.07 at most with the holes twice as far apart, at the same coverage (6 holes, in PBEsol); by 0.01 eV on average and 0.02 at most with a finer k-mesh (6 holes, in PBEsol); by 0.04 eV on average and 0.14 at most with a cutoff of 600 eV and exact projectors (6 holes, in r²SCAN). At the top of a tall species the holes' distance moved one by 0.11 eV. No thicker slab of a metal was tested. No shift of a surface species from a free molecule was checked against measurements, and such a one also has the error of the face's vacuum level. The lines are for this coverage, and include the field of the species in the other cells. In three PBEsol tests outside metals, a quarter of the coverage moved a line by 0.14 to 0.37 eV, or 14 to 27% of the species' change to the vacuum level. A line also depends on its structure: bonds 0.02 Å shorter moved one molecule's Hf 4f by 0.22 eV.", "substrate": {"about": "Its own lines are of a hole in a supercell of 64 atoms of the bulk crystal, at the slab's calculated lattice. The scales' crystals have lattices of their own, so even a pure metal's line can differ a little from the one that sets its scale.", "binding_energy_eV": {"Ir 4f7/2": {"r²SCAN": 60.81, "RPBE": 60.81, "PBEsol": 60.81}}, "clean_face's_work_function_eV": {"r²SCAN": 5.71, "RPBE": 5.47, "PBEsol": 5.73}, "work_function_with_the_species_in_r²SCAN_eV": 4.62}, "lines": [{"line": "N 1s", "atom": "N1", "which_is": "N in pyrrole, bonded to H and 2 C, and to Ir of the surface", "atoms_like_it_with_itself": 1, "bond_lengths_ang": {"H": [1.02], "C": [1.46, 1.56], "surface Ir": [2.1]}, "height_over_the_clean_face's_outermost_heavy_atom_ang": 0.8, "binding_energy_eV": {"r²SCAN": 399.46, "RPBE": 399.54, "PBEsol": 399.62}, "shifts": [{"from": "free pyrrole's N bonded to H and 2 C", "eV": {"r²SCAN": -1.0, "RPBE": -1.08, "PBEsol": -0.89}, "initial-state_part_in_r²SCAN_eV": 2.18, "final-state_part_in_r²SCAN_eV": -3.18}], "in_r²SCAN": {"bader_charge_without_and_with_the_hole_e": [-1.04, -1.15], "species'_gain_of_bader_electrons_with_the_hole": 0.73, "correction_for_the_hole's_images_already_included_eV": -0.01}}, {"line": "C 1s", "atom": "C2", "which_is": "C in pyrrole, bonded to H and 2 C, and to Ir of the surface", "atoms_like_it_with_itself": 1, "bond_lengths_ang": {"H": [1.09], "C": [1.49, 1.54], "surface Ir": [2.1]}, "height_over_the_clean_face's_outermost_heavy_atom_ang": 0.8, "binding_energy_eV": {"r²SCAN": 283.61, "RPBE": 283.72, "PBEsol": 283.81}, "shifts": [{"from": "free pyrrole's C bonded to H and 2 C", "eV": {"r²SCAN": -0.56, "RPBE": -0.63, "PBEsol": -0.44}, "initial-state_part_in_r²SCAN_eV": 2.46, "final-state_part_in_r²SCAN_eV": -3.02}], "in_r²SCAN": {"bader_charge_without_and_with_the_hole_e": [-0.1, -1.02], "species'_gain_of_bader_electrons_with_the_hole": 0.85, "correction_for_the_hole's_images_already_included_eV": -0.01}}, {"line": "C 1s", "atom": "C3", "which_is": "C in pyrrole, bonded to H and 2 C, and to Ir of the surface", "atoms_like_it_with_itself": 1, "bond_lengths_ang": {"H": [1.08], "C": [1.42, 1.49], "surface Ir": [2.23]}, "height_over_the_clean_face's_outermost_heavy_atom_ang": 1.0, "binding_energy_eV": {"r²SCAN": 284.21, "RPBE": 284.26, "PBEsol": 284.36}, "shifts": [{"from": "free pyrrole's C bonded to H and 2 C", "eV": {"r²SCAN": 0.04, "RPBE": -0.09, "PBEsol": 0.11}, "initial-state_part_in_r²SCAN_eV": 3.14, "final-state_part_in_r²SCAN_eV": -3.1}], "in_r²SCAN": {"bader_charge_without_and_with_the_hole_e": [-0.1, -1.15], "species'_gain_of_bader_electrons_with_the_hole": 0.86, "correction_for_the_hole's_images_already_included_eV": -0.01}}, {"line": "C 1s", "atom": "C4", "which_is": "C in pyrrole, bonded to H, C and N, and to Ir of the surface", "atoms_like_it_with_itself": 1, "bond_lengths_ang": {"H": [1.08], "C": [1.42], "N": [1.46], "surface Ir": [2.16]}, "height_over_the_clean_face's_outermost_heavy_atom_ang": 0.9, "binding_energy_eV": {"r²SCAN": 285.08, "RPBE": 285.11, "PBEsol": 285.2}, "shifts": [{"from": "free pyrrole's C bonded to H, N and C", "eV": {"r²SCAN": 0.03, "RPBE": -0.09, "PBEsol": 0.1}, "initial-state_part_in_r²SCAN_eV": 2.96, "final-state_part_in_r²SCAN_eV": -2.93}], "in_r²SCAN": {"bader_charge_without_and_with_the_hole_e": [0.17, -0.82], "species'_gain_of_bader_electrons_with_the_hole": 0.86, "correction_for_the_hole's_images_already_included_eV": -0.01}}, {"line": "C 1s", "atom": "C5", "which_is": "C in pyrrole, bonded to H, C and N, and to O of the surface", "atoms_like_it_with_itself": 1, "bond_lengths_ang": {"H": [1.1], "C": [1.54], "N": [1.56], "surface O": [1.34]}, "height_over_the_clean_face's_outermost_heavy_atom_ang": 1.3, "binding_energy_eV": {"r²SCAN": 286.39, "RPBE": 286.38, "PBEsol": 286.43}, "shifts": [{"from": "free pyrrole's C bonded to H, N and C", "eV": {"r²SCAN": 1.34, "RPBE": 1.18, "PBEsol": 1.32}, "initial-state_part_in_r²SCAN_eV": 3.58, "final-state_part_in_r²SCAN_eV": -2.24}], "in_r²SCAN": {"bader_charge_without_and_with_the_hole_e": [0.91, -0.17], "species'_gain_of_bader_electrons_with_the_hole": 1.19, "correction_for_the_hole's_images_already_included_eV": -0.03}}, {"line": "Ir 4f7/2", "atom": "Ir6", "which_is": "surface Ir bonded to 9 Ir, and to 2 C of the species", "atoms_like_it_with_itself": 1, "bond_lengths_ang": {"Ir": "2.69 to 2.88", "species C": [2.16, 2.23]}, "height_over_the_clean_face's_outermost_heavy_atom_ang": -1.0, "binding_energy_eV": {"r²SCAN": 60.52, "RPBE": 60.53, "PBEsol": 60.52}, "shifts": [{"from": "the substrate's own line", "eV": {"r²SCAN": -0.29, "RPBE": -0.28, "PBEsol": -0.28}, "initial-state_part_in_r²SCAN_eV": -0.49, "final-state_part_in_r²SCAN_eV": 0.2}], "in_r²SCAN": {"bader_charge_without_and_with_the_hole_e": [0.05, -0.1], "correction_for_the_hole's_images_already_included_eV": 0.0}}, {"line": "O 1s", "atom": "O7", "which_is": "surface O bonded to Ir, and to C of the species", "atoms_like_it_with_itself": 1, "bond_lengths_ang": {"Ir": [2.05], "species C": [1.34]}, "height_over_the_clean_face's_outermost_heavy_atom_ang": 0.8, "binding_energy_eV": {"r²SCAN": 530.07, "RPBE": 530.16, "PBEsol": 530.3}, "in_r²SCAN": {"bader_charge_without_and_with_the_hole_e": [-1.08, -0.69], "correction_for_the_hole's_images_already_included_eV": -0.01}}, {"line": "Ir 4f7/2", "atom": "Ir8", "which_is": "surface Ir bonded to 9 Ir, and to N of the species", "atoms_like_it_with_itself": 1, "bond_lengths_ang": {"Ir": "2.64 to 2.83", "species N": [2.1]}, "height_over_the_clean_face's_outermost_heavy_atom_ang": -1.3, "binding_energy_eV": {"r²SCAN": 60.84, "RPBE": 60.83, "PBEsol": 60.83}, "shifts": [{"from": "the substrate's own line", "eV": {"r²SCAN": 0.03, "RPBE": 0.02, "PBEsol": 0.02}, "initial-state_part_in_r²SCAN_eV": -0.09, "final-state_part_in_r²SCAN_eV": 0.12}], "in_r²SCAN": {"bader_charge_without_and_with_the_hole_e": [0.16, -0.01], "correction_for_the_hole's_images_already_included_eV": 0.0}}, {"line": "Ir 4f7/2", "atom": "Ir9", "which_is": "surface Ir bonded to 9 Ir, and to C of the species", "atoms_like_it_with_itself": 1, "bond_lengths_ang": {"Ir": "2.65 to 2.83", "species C": [2.1]}, "height_over_the_clean_face's_outermost_heavy_atom_ang": -1.2, "binding_energy_eV": {"r²SCAN": 60.68, "RPBE": 60.68, "PBEsol": 60.67}, "shifts": [{"from": "the substrate's own line", "eV": {"r²SCAN": -0.13, "RPBE": -0.13, "PBEsol": -0.13}, "initial-state_part_in_r²SCAN_eV": -0.26, "final-state_part_in_r²SCAN_eV": 0.13}], "in_r²SCAN": {"bader_charge_without_and_with_the_hole_e": [0.1, -0.09], "correction_for_the_hole's_images_already_included_eV": 0.0}}], "agreement_of_the_functionals": {"shifts_whose_sign_they_agree_on": 5, "shifts_whose_sign_they_disagree_on": 0, "other_shifts_within_0.1_eV_of_zero_in_one_or_more": 3, "their_mean_span": "0.12 eV, or 28% of the shifts' mean size"}, "clean_face's_top_atoms'_binding_energies_in_r²SCAN_eV": ["O bonded to 3 Ir, 0.0 Å deep: 530.22", "Ir bonded to O and 9 Ir, 1.2 Å deep: 60.71", "Ir bonded to 9 Ir, 1.3 Å deep: 60.08", "Ir bonded to 12 Ir, 3.4 Å deep: 60.88"], "structure": {"about": "In Å, with z along the outward normal. The atoms with lines are numbered, and the rest of the species and the slab's nearest atoms follow.", "cell_ang": [[10.844, 0.0, 0.0], [-5.422, 9.391, 0.0], [0.0, 0.0, 21.0]], "atoms": ["N1 0.00 0.00 0.00", "C2 1.13 2.07 0.02", "C3 2.12 0.97 0.15", "C4 1.43 -0.28 0.11", "C5 -0.22 1.47 0.47", "Ir6 2.34 -0.04 -1.83", "O7 -1.37 2.01 0.03", "Ir8 -0.34 -0.12 -2.07", "Ir9 1.07 2.33 -2.06", "H 3.09 1.09 0.60", "H 1.39 2.99 0.54", "H -0.26 1.42 1.57", "H -0.58 -0.67 0.50", "H 1.73 -1.19 0.62", "Ir -1.63 2.26 -2.00", "O 5.14 1.49 -0.74", "O 2.42 -3.22 -0.74", "Ir -0.30 -1.65 -4.22", "Ir -1.66 0.71 -4.21", "Ir -0.30 3.06 -4.21", "Ir 2.43 4.61 -2.03", "Ir -1.64 -2.43 -2.02", "Ir 2.42 3.06 -4.23", "Ir -0.31 4.63 -2.08", "Ir -3.02 -0.07 -2.08", "Ir 1.05 0.72 -4.23", "Ir 3.78 2.31 -2.05", "Ir 1.03 -2.45 -2.05", "Ir 3.79 -2.39 -1.99", "Ir 5.10 -0.12 -1.99", "Ir 2.41 -1.61 -4.22", "Ir 3.74 0.70 -4.23", "O 2.40 6.19 -0.74"]}, "run_times": ["the ground state of a slab in VASP, in PBEsol and then RPBE and then r²SCAN (78 atoms): 1,772 s on 16 vCPUs (AMD EPYC).", "a core hole of a slab in VASP, in PBEsol and then RPBE and then r²SCAN, 9 runs (78 atoms): 1,550 to 2,690 s each on 16 vCPUs (AMD EPYC)."]}